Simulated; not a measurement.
{"formula": "Sr2YMn2GaO7", "space_group": "Ima2", "property": "band gap", "method": {"name": "HSE06, without phonons or spin–orbit coupling", "program": "dft", "known_error": "In our tests on eight chalcogenides of divalent manganese, HSE06 missed the measured gap by 0.3 eV on average, and was about 1 eV too narrow in the one oxide."}, "notes": ["Whether the gap is direct is judged in the zone of the magnetic cell, which is twice as large as the crystal's primitive cell and folds its bands.", "The remaining notes are on the crystal's structure and ground state.", "r²SCAN+U can choose the wrong magnetic order, or give one to a crystal that really has none."], "values": {"band_gap_eV": 2.18, "gap_type": "indirect", "least_direct_gap_eV": 2.28, "sizes_of_the_largest_moments_within_atomic_spheres_μB": {"Mn": 4.02}}, "structure": {"cell": {"a": 22.197, "b": 5.823, "c": 5.645}, "sites": [["Sr", "8c", 0.1531, 0.0283, 0], ["Y", "4a", 0, 0, 0.0041], ["Mn", "8c", 0.0808, 0.5039, 0.01], ["Ga", "4b", 0.25, 0.5764, 0.9761], ["O", "4b", 0.25, 0.6449, 0.6474], ["O", "8c", 0.0638, 0.2083, 0.2234], ["O", "8c", 0.0701, 0.7014, 0.3095], ["O", "8c", 0.1774, 0.0578, 0.5368]], "relaxed_in": "r²SCAN+U (U = 1.7 eV on Mn)", "starting_structure": "a calculated one from the Materials Project"}, "ground_state": {"method": "r²SCAN+U", "program": "dft", "energy_above_hull_meV_per_atom": 43, "band_gap_eV": 1.31, "magnetic_order": "antiferromagnetic"}, "run_times": {"this_property": ["HSE06 single point with band energies (52 atoms, 12 k-points, bands at 8 k-points, spin-polarised): 3.2 min on 32 vCPUs (AMD EPYC)."]}}